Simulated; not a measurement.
{"formula": "Ag2ThF6", "space_group": "Immm", "property": "Bader charges", "method": {"name": "r²SCAN, with Bader's analysis of the density", "program": "our DFT code", "known_error": "In our tests on over 100 crystals, our DFT code's and VASP's mean charges of an element differed by 0.01 e in the median, and by about 0.3 e at most, in perchlorates, where our DFT code's match a calculation with all the electrons."}, "notes": ["A Bader charge is not an oxidation state: in a salt it's usually smaller, and in an alloy it also counts how the atoms share the space.", "Our own script averages the atoms' charges, and gives any maximum of the density on a bond between two like atoms of a non-metal or metalloid to those atoms.", "The values leave out spin–orbit coupling.", "The remaining notes are on the crystal's structure and ground state.", "r²SCAN puts Cu's and Ag's filled d levels too high, so such a compound's gap is typically 1 to 2 eV too narrow, and can close."], "structure": {"cell": {"a": 4.082, "b": 5.708, "c": 12.14}, "sites": [["Ag", "4i", 0, 0, 0.3232], ["Th", "2a", 0, 0, 0], ["F", "4h", 0, 0.2788, 0.5], ["F", "8l", 0, 0.242, 0.1494]], "relaxed_in": "r²SCAN", "starting_structure": "a calculated one from the Alexandria database"}, "values": {"mean_charges_e": {"Ag": 0.82, "Th": 3.02, "F": -0.78}, "mean_basin_volumes_Å3": {"Ag": 19.6, "Th": 17.2, "F": 14.0}}, "ground_state": {"method": "r²SCAN", "program": "our DFT code", "energy_above_hull_meV_per_atom": 37, "magnetic_order": "none"}, "run_times": {"this_property": ["Our DFT code, r²SCAN single point with Bader charges (9 atoms, 243 k-points): 18 s on 4 vCPUs (Intel Xeon)."]}}